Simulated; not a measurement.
{"formula": "Ca3Ni7Zn2", "space_group": "R-3m", "property": "Bader charges", "method": {"name": "r²SCAN, with Bader's analysis of the density", "program": "our DFT code", "known_error": "In our tests on over 100 crystals, our DFT code's and VASP's mean charges of an element differed by 0.01 e in the median, and by about 0.3 e at most, in perchlorates, where our DFT code's match a calculation with all the electrons."}, "notes": ["Sites are numbered by element in the order of the structure's list, and are given only where an element's atoms differ by 0.05 e or more.", "A Bader charge is not an oxidation state: in a salt it's usually smaller, and in an alloy it also counts how the atoms share the space.", "Our own script averages the atoms' charges, and gives any maximum of the density on a bond between two like atoms of a non-metal or metalloid to those atoms.", "Electrons between the atoms, as in an electride, count as an atom's unless the density has a maximum there."], "structure": {"cell": {"a": 5.072, "c": 23.856}, "sites": [["Ca", "3a", 0, 0, 0], ["Ca", "6c", 0, 0, 0.1405], ["Ni", "3b", 0, 0, 0.5], ["Ni", "18h", 0.165, 0.835, 0.4156], ["Zn", "6c", 0, 0, 0.3328]], "relaxed_in": "r²SCAN", "starting_structure": "a calculated one from the Alexandria database"}, "values": {"mean_charges_e": {"Ca": 1.29, "Ni": -0.55, "Zn": -0.02}, "charges_of_unlike_sites_e": {"Ca1": 1.35, "Ca2": 1.27}, "mean_basin_volumes_Å3": {"Ca": 12.7, "Ni": 15.9, "Zn": 13.8}}, "ground_state": {"method": "r²SCAN", "program": "our DFT code", "energy_above_hull_meV_per_atom": 0, "magnetic_order": "none"}, "repeats": [{"of": "Bader's analysis", "report": ["The program critic2 divided VASP's r²SCAN density of our DFT code's structure among the atoms by Bader's method.", "Bader charges, in e, as each element's mean: Ca +1.28, Ni −0.55 and Zn −0.01.", "Where an element's atoms differ, their charges by site are: Ca1 +1.34 and Ca2 +1.26."]}], "run_times": {"this_property": ["Our DFT code, r²SCAN single point with Bader charges (12 atoms, 500 k-points): 37 s on 4 vCPUs (AMD EPYC)."]}}